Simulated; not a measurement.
{"formula": "V5NiRh4", "space_group": "Pmmm", "property": "altermagnetism and spin splitting", "method": {"name": "r²SCAN", "program": "dft", "known_error": "Its classing of a given order agreed with a second analysis for all 137 antiferromagnets in our tests, so it is as sure as the calculated order and structure."}, "notes": ["In the calculated order, spins are opposed in all of the V3–V3 pairs at 2.52 Å and in none of the V1–V1 pairs at 2.72 Å. An element's sites are numbered as they come in the structure. The real crystal's pattern can be another.", "The remaining notes are on the crystal's structure and ground state.", "r²SCAN can give a metal moments that are too large, or that the real one lacks, and can choose the wrong order."], "structure": {"cell": {"a": 2.722, "b": 3.613, "c": 13.402}, "sites": [["V", "1a", 0, 0, 0], ["V", "2q", 0, 0, 0.204], ["V", "2q", 0, 0, 0.4059], ["Ni", "1h", 0.5, 0.5, 0.5], ["Rh", "2t", 0.5, 0.5, 0.1022], ["Rh", "2t", 0.5, 0.5, 0.3068]], "relaxed_in": "r²SCAN", "starting_structure": "a calculated one from the Alexandria database"}, "values": {"is_altermagnet": false, "largest_spin_moment_within_a_sphere_μB": 1.1}, "ground_state": {"method": "r²SCAN", "program": "dft", "energy_above_hull_meV_per_atom": 48, "magnetic_order": "antiferromagnetic"}, "notes_on_the_results": {"notes": ["It isn't an altermagnet, since a translation takes one spin's atoms to the other's, which makes the two spins' bands the same at every k-point. None of the orders that were searched is one."]}}